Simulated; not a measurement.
{"formula": "Ag2AuPS4", "space_group": "Fmm2", "property": "electric field gradients and quadrupole couplings", "method": {"name": "r²SCAN", "program": "dft", "known_error": "These runs use's own PAW data, which differ from the ground state's."}, "notes": ["The gradients are for atoms at rest. Vzz is the tensor's principal value of largest size. A coupling is the size of eQVzz/h, for the isotope's tabulated quadrupole moment Q (Stone, IAEA, INDC(NDS)-0833, 2021). A site's number counts its element's sites in the structure's order.", "Spin–orbit coupling is left out, which can move the gradients at and beside Au. In our tests it moved some heavy elements' by next to nothing, and Bi's in Bi₂Se₃ by over half.", "The remaining notes are on the crystal's structure and ground state.", "r²SCAN puts Cu's and Ag's filled d levels too high, so such a compound's gap is typically 0.6 to 1.1 eV too narrow, and can close."], "values": {"sites": {"Ag": {"Vzz_1e21_V_per_m2": 3.5, "asymmetry": 0.13}, "Au": {"Vzz_1e21_V_per_m2": -39.4, "asymmetry": 0.62, "Vzz_axis": "along a", "isotope": "197Au", "quadrupole_coupling_size_MHz": 522, "highest_NQR_line_MHz": 277}, "P": {"Vzz_1e21_V_per_m2": -2.66, "asymmetry": 0.67}, "S1": {"Vzz_1e21_V_per_m2": 18.6, "asymmetry": 0.11, "isotope": "33S", "quadrupole_coupling_size_MHz": 31.3, "highest_NQR_line_MHz": 15.7}, "S2": {"Vzz_1e21_V_per_m2": 16.3, "asymmetry": 0.36, "isotope": "33S", "quadrupole_coupling_size_MHz": 27.3, "highest_NQR_line_MHz": 13.9}}}, "structure": {"cell": {"a": 7.624, "b": 8.715, "c": 10.742}, "sites": [["Ag", "8b", 0.25, 0.25, 0], ["Au", "4a", 0, 0, 0.1752], ["P", "4a", 0, 0, 0.7515], ["S", "8c", 0, 0.2011, 0.8431], ["S", "8d", 0.2063, 0, 0.6175]], "relaxed_in": "r²SCAN", "starting_structure": "a calculated one from the Alexandria database"}, "ground_state": {"method": "r²SCAN", "program": "dft", "energy_above_hull_meV_per_atom": 59, "magnetic_order": "none"}, "notes_on_the_results": {"notes": ["By Löwdin's projections in the DFT code, Au's d orbitals hold 9.71 electrons, and dxy + dx²−y² − (dxz + dyz)/2 − dz² is +0.20, with z along the axis of Vzz. These counts move charge from anions to cations, so they compare only between sites with like neighbours, and to about 0.03 electron. A positive imbalance makes Vzz more positive, but uneven p orbitals, which aren't counted, often outweigh it.", "The gradient at Au is less sure than the known error says. Those of linear gold(I) were 11 to 38% too small, and those of square-planar gold(III) up to 1.9 mm/s off, most of all where the measured one is near zero."]}, "run_times": {"this_property": ["r²SCAN single point with electric field gradients (8 atoms, 200 k-points): 27 s on 4 vCPUs (Intel Xeon).", "r²SCAN single point (8 atoms, 200 k-points): 15 s on 4 vCPUs (AMD EPYC).", "Together these used 2.8 vCPU-minutes."]}}